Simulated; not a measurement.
{"formula": "Mg2In2S5", "space_group": "P-3m1", "property": "dielectric response", "method": {"name": "r²SCAN perturbation theory for the field, and r²SCAN+rVV10 finite displacements for the vibrations, at 0 K", "program": "dft", "known_error": "In our tests against measurements, in r²SCAN, electronic permittivities of main-group and closed-shell compounds were typically 4% too high (65 crystals), and static ones under 20 were 4% off (85, mostly measured at room temperature)."}, "notes": ["The indices and the reflectance, at normal incidence, hold well below the gap and above the vibrations, and the polarisability is by Clausius and Mossotti's relation. A single permittivity is a mean over directions, and the single index and the reflectance follow from the mean electronic permittivity. The principal indices are listed lowest first, and the birefringence is their spread.", "Tensors have x along a and y in the plane of a and b, and a Born tensor is that of the atom at its site's listed position, with a row for each direction of the field. An element's sites are numbered in the structure's order.", "The listed frequencies are harmonic, at Γ and transverse, with each degenerate set given once. Stability away from Γ wasn't calculated.", "The remaining notes are on the crystal's structure and ground state.", "The gap in r²SCAN+rVV10 is typically 20 to 30% too narrow, by our tests."], "structure": {"cell": {"a": 3.844, "c": 15.646}, "sites": [["Mg", "2d", "1/3", "2/3", 0.0952], ["In", "2d", "1/3", "2/3", 0.6711], ["S", "1a", 0, 0, 0], ["S", "2d", "1/3", "2/3", 0.4025], ["S", "2d", "1/3", "2/3", 0.8229]], "relaxed_in": "r²SCAN+rVV10", "starting_structure": "a calculated one, made by putting other elements into a structure from the Materials Project or the Crystallography Open Database and relaxing it with the learned potential PET-OMat"}, "values": {"static_permittivity": 11.1, "electronic_permittivity": 5.26, "ionic_permittivity": 5.8, "refractive_index": 2.29, "principal_refractive_indices": [2.278, 2.278, 2.322], "birefringence": 0.044, "reflectance_below_the_gap": 0.154, "electronic_polarisability_Å3_per_formula_unit": 28.0, "static_permittivity_tensor": [[12.7, 0, 0], [0, 12.7, 0], [0, 0, 7.83]], "electronic_permittivity_tensor": [[5.19, 0, 0], [0, 5.19, 0], [0, 0, 5.39]], "born_charges_e": [{"site": "Mg", "mean": 2.28, "tensor": [[2.38, 0, 0], [0, 2.38, 0], [0, 0, 2.09]]}, {"site": "In", "mean": 2.64, "tensor": [[2.84, 0, 0], [0, 2.84, 0], [0, 0, 2.24]]}, {"site": "S1", "mean": -2.46, "tensor": [[-2.54, 0, 0], [0, -2.54, 0], [0, 0, -2.29]]}, {"site": "S2", "mean": -1.97, "tensor": [[-2.36, 0, 0], [0, -2.36, 0], [0, 0, -1.19]]}, {"site": "S3", "mean": -1.73, "tensor": [[-1.59, 0, 0], [0, -1.59, 0], [0, 0, -2.0]]}], "infrared_active_frequencies_cm-1": [36, 145, 178, 248, 262, 265, 323, 390], "permittivity_that_each_adds": [1.06, 0.79, 0.01, 2.49, 0.64, 0.4, 0.25, 0.15], "other_optical_frequencies_cm-1": [29, 77, 85, 252, 264, 276, 313, 416], "highest_polar_longitudinal_frequency_cm-1": 414}, "ground_state": {"method": "r²SCAN+rVV10", "program": "dft", "energy_above_hull_meV_per_atom": 41, "magnetic_order": "none"}, "notes_on_the_results": {"notes": ["Of the 5.80 that the ions add to the mean permittivity, 2.49 comes from the vibration at 248 cm⁻¹ (kinetic energy 59% Mg and 40% S), 1.06 from that at 36 cm⁻¹ (47% S, 28% In and 25% Mg) and 0.79 from that at 145 cm⁻¹ (97% S). The polar vibrations' mean frequency, weighted by what each adds and taken over inverse squares, is 80 cm⁻¹.", "The lowest optical vibration's kinetic energy is 80% In and 20% S, and the highest one's 74% S, 14% Mg and 12% In.", "The structure's symmetry forbids piezoelectricity."]}, "run_times": {"this_property": ["r²SCAN+rVV10 finite-difference Γ-point phonons with their ground state (9 atoms, 98 k-points): 24 s on 16 vCPUs (AMD EPYC).", "r²SCAN DFPT permittivity and Born charges with their ground state (9 atoms, 98 k-points, further k-points of its own for the field's response): 29 s on 4 vCPUs (Intel Xeon 6975P-C).", "Together these used 8.3 vCPU-minutes."]}}